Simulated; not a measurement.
{"material": "NbIr on InAs(110)", "family": "metallic compounds on III–V and II–VI semiconductors", "design": {"semiconductor": "InAs", "face": "(110)", "contact": "NbIr"}, "name": "NbIr on InAs(110)", "semiconductor": "InAs", "semiconductor_face": "(110)", "contact": "NbIr", "contact_structure": "relaxed from COD 2310164", "contact_space_group": "P4/mmm", "spin": "none, so any magnetic order is left out", "terminating_element": null, "segregated_element": null, "method": "Periodic cells of alternating semiconductor and contact, each with two interfaces and its own orientation of the contact, which takes the strain. The learned potential PET-MAD chose each cell's endings and arrangement. Our DFT code then relaxed all but the semiconductor's middle in r²SCAN (PAW, 480 eV). A barrier joins r²SCAN's Fermi level to the bulk's HSE06 band edges through the electrostatic potential in that middle, with spin–orbit coupling in the valence edge. It and the interface energy are means of the cell's two interfaces. The interface energy is against the bulk semiconductor and the strained contact, whose strain energy is the learned potential's, at the chemical potentials given, which are in the middle of any range that is left free, and against the pure element for any added atoms. That with no reservoir has each cell at the potentials that favour it least, of those that the two crystals allow. A relaxation has settled once its forces are under 0.12 eV/Å and the next step promises under 0.03 eV, or once they are under 0.35 eV/Å and two steps have gained under 0.03 eV.", "check_against_measurements": {"summary": "This method failed its comparison with measurements on such contacts. Against 47 published barriers of cleanly laid contacts on III–V crystals, nearly all pure metals and two on an antimony-covered face, it was 0.30 eV off (root mean square), and 0.19 eV too low on average. The difference between two contacts on one crystal was 0.22 eV off, which is worse than the 0.17 eV of predicting none, though the difference between two semiconductors under one metal did beat that. These compounds, the ordered alloys and interface energies are unchecked. So these values are this method's, and aren't known to be a real contact's.", "properties": {}}, "notes": ["arsenic's chemical potential is against its layers as r²SCAN relaxed them, which lie much further apart than in grey arsenic", "every interface is clean and at 0 K; the search lets the outer 3 to 4 Å of each crystal mix, which for a reactive metal can take up most or all of the contact, as that may be only 11 Å thick", "the search is short and can miss the lowest arrangement, and the barriers have no image lowering or band bending", "the k-mesh is shifted to leave out the zone's centre, so states at a band's very edge aren't sampled; a negative barrier means that the Fermi level lies in the band, and its size is rough", "VASP supplied the band edges' small steps from the k-mesh to the true extrema, and the spin–orbit shift"], "caution": "Some of these results are doubtful; see the notes after them.", "electron_barrier_eV": -0.46, "hole_barrier_eV": 0.71, "hse06_band_gap_eV": 0.25, "interface_energy_J_per_m2": 1.05, "interface_energy_with_no_reservoir_J_per_m2": 1.47, "values_are": "means over the cells", "cells_without_a_result": 0, "barrier_standard_error_eV": 0.08, "barrier_standard_error_is": "from the 0.14 eV by which such a contact's cells usually scatter", "chemical_potentials_against_the_elements_eV": {"In": -0.39, "As": -0.39, "Nb": -0.59, "Ir": -0.59}, "cells": [{"contact_face": "(111)", "contact_strains_percent": [0.7, -1.1], "area_angstrom2": 52.8, "formula": "As28In26Ir24Nb21", "electron_barrier_eV": -0.52, "hole_barrier_eV": 0.77, "interface_energy_J_per_m2": 1.12, "k_mesh": [4, 4, 1], "largest_force_eV_per_angstrom": 0.056, "relaxation_settled": true, "thickest_mixed_layer_angstrom": 0.0, "contact_atoms": 45, "contact_atoms_over_3.6_angstrom_from_the_semiconductors": 27, "structure_from_the_learned_potential": {"lattice_angstrom": [[4.319, 6.108, 0.0], [-4.319, 6.108, 0.0], [3.458, -0.766, 42.055]], "species": ["Nb", "Nb", "Nb", "Ir", "Ir", "Ir", "Nb", "Nb", "Nb", "Ir", "Ir", "Ir", "As", "In", "As", "As", "In", "As", "In", "As", "In", "As", "In", "As", "In", "As", "In", "As", "In", "In", "As", "In", "As", "In", "As", "In", "As", "In", "As", "In", "As", "In", "As", "In", "As", "In", "As", "In", "As", "In", "As", "In", "As", "In", "As", "As", "In", "In", "As", "In", "As", "In", "As", "As", "As", "In", "Ir", "Ir", "Ir", "Nb", "Nb", "Nb", "Ir", "Ir", "Ir", "Nb", "Nb", "Nb", "Ir", "Ir", "Ir", "Nb", "Nb", "Nb", "Ir", "Ir", "Ir", "Nb", "Nb", "Nb", "Ir", "Ir", "Ir", "Nb", "Nb", "Nb", "Ir", "Ir", "Ir"], "cartesian_positions_angstrom": [[0.377, 4.096, -18.536], [-3.92, 6.017, -18.48], [0.389, 8.105, -18.468], [-1.233, 2.019, -17.604], [-1.278, 10.122, -17.56], [-1.272, 6.061, -17.538], [1.34, 2.059, -16.724], [1.474, 6.127, -16.656], [1.387, 10.038, -16.519], [3.928, 6.042, -15.893], [-0.232, 4.016, -15.818], [-0.327, 8.118, -15.773], [-2.207, 6.172, -15.161], [2.611, 8.15, -14.557], [0.234, 5.98, -14.333], [-0.28, 10.311, -14.224], [1.638, 3.061, -13.968], [2.335, 7.657, -11.923], [-0.019, 11.948, -11.887], [-2.358, 7.646, -11.813], [0.007, 6.453, -11.694], [-0.002, 4.677, -9.744], [-2.075, 3.058, -9.73], [0.002, 10.548, -9.682], [2.077, 3.051, -9.66], [2.191, 7.636, -7.579], [-0.002, 12.18, -7.564], [-2.186, 7.621, -7.541], [0.005, 6.146, -7.528], [-2.16, 9.162, -5.399], [0.0, 10.689, -5.399], [-2.16, 3.054, -5.399], [0.0, 4.581, -5.399], [-4.319, 6.108, -3.239], [-2.16, 7.635, -3.239], [0.0, 6.108, -3.239], [2.16, 7.635, -3.239], [2.16, 3.054, -1.08], [0.0, 10.689, -1.08], [-2.16, 3.054, -1.08], [0.0, 4.581, -1.08], [-4.319, 6.108, 1.08], [-2.16, 7.635, 1.08], [0.0, 6.108, 1.08], [2.16, 7.635, 1.08], [-2.16, 9.162, 3.239], [0.0, 10.689, 3.239], [-2.16, 3.054, 3.239], [0.0, 4.581, 3.239], [-4.319, 6.108, 5.399], [-2.16, 7.635, 5.399], [0.0, 6.108, 5.399], [2.16, 7.635, 5.399], [-2.129, 3.181, 7.431], [-0.061, 10.609, 7.508], [0.067, 4.609, 7.601], [-2.195, 9.066, 7.626], [4.236, 6.19, 9.46], [2.218, 7.846, 9.581], [0.139, 6.148, 9.754], [-2.154, 7.48, 9.845], [-1.548, 2.652, 12.04], [3.323, 5.805, 12.069], [0.104, 9.253, 12.254], [0.861, 5.272, 12.305], [-2.418, 7.547, 12.522], [0.38, 3.314, 13.799], [0.766, 11.285, 13.682], [0.629, 7.34, 13.784], [3.208, 7.004, 14.465], [-1.3, 9.637, 14.482], [-1.084, 5.411, 14.422], [-2.644, 7.376, 15.402], [1.875, 9.342, 15.347], [1.398, 5.307, 15.672], [0.014, 11.332, 16.316], [0.034, 7.639, 16.354], [-0.007, 3.068, 16.443], [2.656, 7.3, 17.278], [-1.38, 5.347, 17.073], [-1.712, 9.381, 17.291], [1.05, 5.344, 18.329], [1.093, 9.528, 18.107], [1.073, 1.036, 18.151], [-0.59, 3.249, 19.048], [-0.612, 7.374, 19.035], [3.631, 5.29, 19.089], [2.0, 7.438, 20.031], [-2.307, 5.277, 19.929], [1.996, 3.19, 20.052], [0.303, 5.304, 20.891], [0.284, 9.384, 20.862], [0.292, 1.222, 20.872], [-1.424, 3.273, 21.807], [-1.419, 7.312, 21.781], [2.906, 5.329, 21.792], [1.182, 7.327, 22.726], [-3.112, 5.314, 22.699], [1.2, 3.271, 22.744]]}, "structure_relaxed_in_r2scan": {"lattice_angstrom": [[4.319, 6.108, 0.0], [-4.319, 6.108, 0.0], [3.417, -0.806, 42.001]], "species": ["Nb", "Nb", "Nb", "Ir", "Ir", "Ir", "Nb", "Nb", "Nb", "Ir", "Ir", "Ir", "As", "In", "As", "As", "In", "As", "In", "As", "In", "As", "In", "As", "In", "As", "In", "As", "In", "In", "As", "In", "As", "In", "As", "In", "As", "In", "As", "In", "As", "In", "As", "In", "As", "In", "As", "In", "As", "In", "As", "In", "As", "In", "As", "As", "In", "In", "As", "In", "As", "In", "As", "As", "As", "In", "Ir", "Ir", "Ir", "Nb", "Nb", "Nb", "Ir", "Ir", "Ir", "Nb", "Nb", "Nb", "Ir", "Ir", "Ir", "Nb", "Nb", "Nb", "Ir", "Ir", "Ir", "Nb", "Nb", "Nb", "Ir", "Ir", "Ir", "Nb", "Nb", "Nb", "Ir", "Ir", "Ir"], "cartesian_positions_angstrom": [[0.368, 4.134, -18.513], [-3.946, 6.06, -18.566], [0.382, 8.065, -18.467], [-1.241, 2.03, -17.611], [-1.251, 10.143, -17.585], [-1.304, 6.096, -17.497], [1.318, 2.17, -16.744], [1.482, 6.103, -16.655], [1.368, 10.014, -16.594], [3.948, 6.049, -15.936], [-0.308, 4.055, -15.783], [-0.323, 8.133, -15.771], [-2.202, 6.2, -15.157], [2.65, 8.094, -14.57], [0.243, 6.03, -14.339], [-0.294, 10.367, -14.22], [1.645, 3.083, -13.975], [2.356, 7.666, -11.905], [-0.018, 11.918, -11.91], [-2.349, 7.616, -11.823], [0.034, 6.461, -11.709], [0.004, 4.68, -9.74], [-2.075, 3.06, -9.736], [-0.01, 10.548, -9.676], [2.07, 3.029, -9.68], [2.187, 7.644, -7.573], [-0.011, 12.174, -7.576], [-2.191, 7.619, -7.536], [0.006, 6.138, -7.541], [-2.16, 9.162, -5.399], [0.0, 10.689, -5.399], [-2.16, 3.054, -5.399], [0.0, 4.581, -5.399], [-4.319, 6.108, -3.239], [-2.16, 7.635, -3.239], [0.0, 6.108, -3.239], [2.16, 7.635, -3.239], [2.16, 3.054, -1.08], [0.0, 10.689, -1.08], [-2.16, 3.054, -1.08], [0.0, 4.581, -1.08], [-4.319, 6.108, 1.08], [-2.16, 7.635, 1.08], [0.0, 6.108, 1.08], [2.16, 7.635, 1.08], [-2.16, 9.162, 3.239], [0.0, 10.689, 3.239], [-2.16, 3.054, 3.239], [0.0, 4.581, 3.239], [-4.319, 6.108, 5.399], [-2.16, 7.635, 5.399], [0.0, 6.108, 5.399], [2.16, 7.635, 5.399], [-2.118, 3.168, 7.468], [-0.048, 10.628, 7.504], [0.081, 4.615, 7.588], [-2.176, 9.065, 7.645], [4.246, 6.224, 9.472], [2.214, 7.869, 9.635], [0.144, 6.149, 9.767], [-2.138, 7.509, 9.855], [-1.627, 2.803, 12.128], [3.347, 5.799, 12.083], [0.041, 9.282, 12.206], [0.854, 5.277, 12.293], [-2.379, 7.444, 12.551], [0.418, 3.272, 13.819], [0.811, 11.248, 13.687], [0.608, 7.361, 13.78], [3.237, 7.036, 14.41], [-1.308, 9.635, 14.462], [-1.035, 5.371, 14.394], [-2.644, 7.362, 15.427], [1.813, 9.32, 15.383], [1.423, 5.304, 15.681], [0.018, 11.381, 16.31], [0.0, 7.611, 16.334], [-0.006, 3.062, 16.431], [2.626, 7.291, 17.259], [-1.41, 5.33, 17.054], [-1.709, 9.384, 17.27], [1.028, 5.335, 18.329], [1.085, 9.52, 18.094], [1.062, 1.056, 18.154], [-0.599, 3.244, 19.011], [-0.603, 7.363, 18.982], [3.623, 5.274, 19.055], [1.998, 7.416, 20.026], [-2.324, 5.281, 19.892], [1.989, 3.161, 20.04], [0.288, 5.284, 20.867], [0.265, 9.377, 20.834], [0.271, 1.201, 20.847], [-1.458, 3.228, 21.735], [-1.444, 7.325, 21.724], [2.892, 5.284, 21.773], [1.16, 7.31, 22.698], [-3.113, 5.297, 22.65], [1.157, 3.258, 22.712]]}}, {"contact_face": "(001)", "contact_strains_percent": [6.8, 0.7], "area_angstrom2": 52.8, "formula": "As28In30Ir24Nb18", "electron_barrier_eV": -0.39, "hole_barrier_eV": 0.64, "interface_energy_J_per_m2": 0.92, "k_mesh": [4, 4, 1], "largest_force_eV_per_angstrom": 0.079, "relaxation_settled": true, "thickest_mixed_layer_angstrom": 0.0, "contact_atoms": 42, "contact_atoms_over_3.6_angstrom_from_the_semiconductors": 23, "structure_from_the_learned_potential": {"lattice_angstrom": [[0.0, 6.108, 0.0], [-8.638, 0.0, 0.0], [0.697, -3.052, 43.521]], "species": ["Nb", "Nb", "Nb", "Nb", "Nb", "Nb", "Ir", "Ir", "Ir", "Ir", "Ir", "Ir", "As", "As", "In", "In", "In", "In", "As", "As", "In", "As", "In", "In", "As", "As", "In", "As", "In", "In", "As", "In", "As", "In", "As", "In", "As", "In", "As", "In", "As", "In", "As", "In", "As", "In", "As", "In", "As", "In", "As", "In", "As", "In", "As", "In", "As", "As", "In", "In", "As", "In", "As", "As", "In", "In", "In", "In", "As", "As", "Ir", "Ir", "Ir", "Ir", "Ir", "Ir", "Nb", "Nb", "Nb", "Nb", "Nb", "Nb", "Ir", "Ir", "Ir", "Ir", "Ir", "Ir", "Nb", "Nb", "Nb", "Nb", "Nb", "Nb", "Ir", "Ir", "Ir", "Ir", "Ir", "Ir"], "cartesian_positions_angstrom": [[-3.99, 5.145, -18.094], [-1.076, 2.111, -17.994], [-6.835, 5.145, -17.979], [-1.063, 5.149, -17.965], [-3.972, 2.105, -17.949], [-6.835, 2.107, -17.95], [-2.541, 0.523, -16.244], [-2.544, 3.675, -16.221], [-5.366, 0.496, -16.158], [-8.275, 0.559, -16.14], [-8.267, 3.626, -16.125], [-5.356, 3.718, -16.12], [-3.902, 5.2, -14.63], [-6.841, 5.155, -14.637], [-1.336, 2.089, -14.357], [-6.672, 2.122, -14.338], [-1.067, 5.083, -14.224], [-4.254, 0.048, -11.955], [-2.112, 1.624, -11.842], [-6.551, 1.408, -11.835], [-0.114, 5.98, -11.713], [-4.316, 4.606, -9.795], [-6.442, 3.043, -9.743], [-2.174, 3.093, -9.659], [-8.614, 4.517, -9.591], [-6.452, 1.537, -7.576], [-4.327, 6.087, -7.564], [-2.177, 1.512, -7.558], [-8.623, 0.041, -7.508], [-2.16, 3.054, -5.399], [-4.319, 4.581, -5.399], [-6.478, 3.054, -5.399], [0.0, 4.581, -5.399], [0.0, 0.0, -3.239], [-2.16, 1.527, -3.239], [-4.319, 0.0, -3.239], [-6.478, 1.527, -3.239], [-6.478, 3.054, -1.08], [0.0, 4.581, -1.08], [-2.16, 3.054, -1.08], [-4.319, 4.581, -1.08], [-4.319, 0.0, 1.08], [-6.478, 1.527, 1.08], [0.0, 0.0, 1.08], [-2.16, 1.527, 1.08], [-2.16, 3.054, 3.239], [-4.319, 4.581, 3.239], [-6.478, 3.054, 3.239], [0.0, 4.581, 3.239], [0.0, 0.0, 5.399], [-2.16, 1.527, 5.399], [-4.319, 0.0, 5.399], [-6.478, 1.527, 5.399], [-2.153, 3.097, 7.506], [-4.344, 4.569, 7.56], [-6.496, 3.037, 7.563], [-8.621, 4.594, 7.577], [-2.151, 1.467, 9.591], [-4.351, 0.046, 9.658], [-8.616, 6.104, 9.742], [-6.491, 1.56, 9.797], [-2.293, 2.941, 11.705], [-0.089, 4.467, 11.834], [-4.298, 4.684, 11.84], [-6.434, 3.104, 11.959], [-3.242, 2.041, 14.216], [-0.213, 5.181, 14.336], [-3.519, 5.153, 14.354], [-6.081, 2.155, 14.634], [-0.382, 2.104, 14.636], [-7.536, 0.669, 16.121], [-1.812, 0.578, 16.124], [-1.818, 3.622, 16.142], [-7.545, 3.56, 16.16], [-4.724, 0.63, 16.223], [-4.718, 3.587, 16.247], [-6.149, 5.166, 17.955], [-0.376, 5.167, 17.951], [-3.244, 2.103, 17.966], [-0.375, 2.097, 17.979], [-3.256, 5.174, 17.996], [-6.167, 2.098, 18.096], [-1.821, 0.577, 19.878], [-7.589, 0.558, 19.896], [-4.702, 0.572, 19.889], [-1.82, 3.635, 19.865], [-7.589, 3.655, 19.887], [-4.702, 3.645, 19.873], [-0.394, 5.152, 21.764], [-6.148, 5.154, 21.761], [-3.256, 5.153, 21.76], [-0.388, 2.11, 21.769], [-6.143, 2.11, 21.772], [-3.26, 2.111, 21.747], [-1.824, 0.569, 23.637], [-7.583, 0.574, 23.643], [-4.71, 0.553, 23.63], [-1.822, 3.643, 23.654], [-7.582, 3.634, 23.655], [-4.709, 3.655, 23.64]]}, "structure_relaxed_in_r2scan": {"lattice_angstrom": [[0.0, 6.108, 0.0], [-8.638, 0.0, 0.0], [0.72, -3.029, 43.245]], "species": ["Nb", "Nb", "Nb", "Nb", "Nb", "Nb", "Ir", "Ir", "Ir", "Ir", "Ir", "Ir", "As", "As", "In", "In", "In", "In", "As", "As", "In", "As", "In", "In", "As", "As", "In", "As", "In", "In", "As", "In", "As", "In", "As", "In", "As", "In", "As", "In", "As", "In", "As", "In", "As", "In", "As", "In", "As", "In", "As", "In", "As", "In", "As", "In", "As", "As", "In", "In", "As", "In", "As", "As", "In", "In", "In", "In", "As", "As", "Ir", "Ir", "Ir", "Ir", "Ir", "Ir", "Nb", "Nb", "Nb", "Nb", "Nb", "Nb", "Ir", "Ir", "Ir", "Ir", "Ir", "Ir", "Nb", "Nb", "Nb", "Nb", "Nb", "Nb", "Ir", "Ir", "Ir", "Ir", "Ir", "Ir"], "cartesian_positions_angstrom": [[-4.132, 5.092, -18.134], [-0.952, 2.042, -17.85], [-6.776, 5.087, -17.984], [-0.918, 5.091, -17.872], [-4.129, 2.042, -17.928], [-6.792, 2.047, -17.901], [-2.544, 0.441, -16.381], [-2.531, 3.627, -16.374], [-5.355, 0.403, -16.155], [-8.229, 0.475, -16.058], [-8.217, 3.59, -16.044], [-5.339, 3.697, -16.121], [-3.852, 5.162, -14.628], [-6.801, 5.086, -14.514], [-1.395, 2.018, -14.476], [-6.61, 2.074, -14.332], [-1.065, 4.995, -14.19], [-4.241, 0.031, -12.001], [-2.141, 1.684, -11.917], [-6.557, 1.367, -11.82], [-0.184, 5.994, -11.719], [-4.319, 4.621, -9.797], [-6.449, 3.059, -9.784], [-2.178, 3.102, -9.685], [-8.625, 4.534, -9.584], [-6.458, 1.558, -7.582], [-4.34, 6.092, -7.577], [-2.185, 1.517, -7.565], [-8.623, 0.049, -7.515], [-2.16, 3.054, -5.399], [-4.319, 4.581, -5.399], [-6.478, 3.054, -5.399], [0.0, 4.581, -5.399], [0.0, 0.0, -3.239], [-2.16, 1.527, -3.239], [-4.319, 0.0, -3.239], [-6.478, 1.527, -3.239], [-6.478, 3.054, -1.08], [0.0, 4.581, -1.08], [-2.16, 3.054, -1.08], [-4.319, 4.581, -1.08], [-4.319, 0.0, 1.08], [-6.478, 1.527, 1.08], [0.0, 0.0, 1.08], [-2.16, 1.527, 1.08], [-2.16, 3.054, 3.239], [-4.319, 4.581, 3.239], [-6.478, 3.054, 3.239], [0.0, 4.581, 3.239], [0.0, 0.0, 5.399], [-2.16, 1.527, 5.399], [-4.319, 0.0, 5.399], [-6.478, 1.527, 5.399], [-2.15, 3.109, 7.518], [-4.353, 4.574, 7.561], [-6.51, 3.041, 7.574], [-8.625, 4.62, 7.593], [-2.158, 1.487, 9.588], [-4.353, 0.059, 9.676], [-8.631, 6.111, 9.805], [-6.501, 1.577, 9.792], [-2.361, 2.924, 11.738], [-0.119, 4.436, 11.878], [-4.289, 4.745, 11.886], [-6.412, 3.134, 11.966], [-3.227, 1.976, 14.235], [-0.216, 5.141, 14.408], [-3.482, 5.098, 14.447], [-6.075, 2.106, 14.508], [-0.423, 2.076, 14.691], [-7.495, 0.66, 16.076], [-1.788, 0.541, 16.265], [-1.796, 3.577, 16.291], [-7.5, 3.472, 16.11], [-4.714, 0.604, 16.26], [-4.718, 3.508, 16.259], [-6.083, 5.12, 17.97], [-0.21, 5.123, 17.822], [-3.393, 2.063, 18.028], [-0.22, 2.057, 17.902], [-3.445, 5.121, 17.995], [-6.065, 2.059, 18.142], [-1.794, 0.518, 19.652], [-7.581, 0.52, 19.776], [-4.688, 0.52, 20.102], [-1.788, 3.608, 19.642], [-7.578, 3.606, 19.765], [-4.684, 3.605, 20.104], [-0.386, 5.11, 21.621], [-6.363, 5.114, 21.646], [-2.981, 5.118, 21.642], [-0.391, 2.069, 21.626], [-6.34, 2.066, 21.67], [-3.006, 2.064, 21.604], [-1.787, 0.53, 23.586], [-7.564, 0.521, 23.522], [-4.675, 0.52, 23.199], [-1.785, 3.6, 23.596], [-7.562, 3.606, 23.536], [-4.674, 3.608, 23.192]]}}, {"contact_face": "(001)", "contact_strains_percent": [1.3, -4.5], "area_angstrom2": 79.1, "formula": "As37In37Ir34Nb30", "electron_barrier_eV": -0.46, "hole_barrier_eV": 0.71, "interface_energy_J_per_m2": 1.1, "k_mesh": [4, 2, 1], "largest_force_eV_per_angstrom": 0.061, "relaxation_settled": true, "thickest_mixed_layer_angstrom": 0.2, "contact_atoms": 64, "contact_atoms_over_3.6_angstrom_from_the_semiconductors": 37, "structure_from_the_learned_potential": {"lattice_angstrom": [[0.0, 6.108, 0.0], [-12.957, 0.0, 0.0], [1.268, -1.666, 38.071]], "species": ["Nb", "Nb", "Nb", "Nb", "Nb", "Nb", "Nb", "Nb", "Nb", "Nb", "Ir", "Ir", "Ir", "Ir", "Ir", "Ir", "Ir", "Ir", "Ir", "Ir", "As", "As", "As", "As", "In", "In", "In", "In", "In", "As", "In", "As", "In", "As", "As", "In", "As", "As", "In", "In", "In", "As", "In", "As", "In", "As", "In", "As", "In", "As", "In", "As", "In", "As", "In", "As", "In", "As", "In", "As", "In", "As", "In", "As", "In", "As", "In", "As", "In", "As", "In", "As", "In", "As", "In", "As", "In", "In", "As", "As", "As", "In", "As", "In", "In", "As", "In", "As", "In", "In", "In", "As", "Ir", "Ir", "Ir", "As", "Ir", "As", "Nb", "Nb", "Nb", "Nb", "Nb", "Nb", "Nb", "Nb", "Nb", "Nb", "Ir", "Ir", "Ir", "Ir", "Ir", "Ir", "Ir", "Ir", "Ir", "Ir", "Nb", "Nb", "Nb", "Nb", "Nb", "Nb", "Nb", "Nb", "Nb", "Nb", "Ir", "Ir", "Ir", "Ir", "Ir", "Ir", "Ir", "Ir", "Ir", "Ir"], "cartesian_positions_angstrom": [[-11.404, 2.072, -16.126], [-7.38, 0.804, -16.121], [-6.066, 4.525, -16.095], [-10.076, 5.78, -16.068], [-2.265, 3.253, -16.0], [-8.753, 3.263, -16.039], [-3.524, 5.696, -15.997], [-4.793, 2.072, -15.99], [-12.696, 4.483, -15.942], [-0.988, 0.827, -15.91], [-6.821, 2.679, -14.205], [-8.075, 5.131, -14.215], [-10.674, 3.887, -14.177], [-9.384, 1.477, -14.137], [-11.874, 0.271, -14.076], [-5.535, 0.24, -14.05], [-2.939, 1.419, -14.013], [-4.22, 3.885, -13.996], [-0.258, 2.662, -13.979], [-1.653, 5.085, -13.98], [-6.281, 4.47, -12.64], [-7.572, 1.019, -12.573], [-11.236, 2.141, -12.517], [-2.118, 3.081, -12.474], [-9.797, 5.388, -12.119], [-3.421, 5.709, -11.985], [-4.924, 2.02, -11.978], [-12.845, 5.124, -11.992], [-6.368, 3.174, -9.815], [-8.729, 4.493, -9.797], [-10.768, 2.792, -9.764], [-4.227, 4.804, -9.618], [-2.196, 3.16, -9.597], [-12.854, 4.419, -9.528], [-6.523, 1.598, -7.633], [-8.602, 6.034, -7.593], [-2.132, 1.516, -7.564], [-10.754, 1.436, -7.542], [-12.932, 0.011, -7.502], [-4.35, 0.133, -7.438], [-10.797, 3.054, -5.399], [0.0, 4.581, -5.399], [-6.478, 3.054, -5.399], [-8.638, 4.581, -5.399], [-2.16, 3.054, -5.399], [-4.319, 4.581, -5.399], [-8.638, 0.0, -3.239], [-10.797, 1.527, -3.239], [-4.319, 0.0, -3.239], [-6.478, 1.527, -3.239], [0.0, 0.0, -3.239], [-2.16, 1.527, -3.239], [-6.478, 3.054, -1.08], [-8.638, 4.581, -1.08], [-2.16, 3.054, -1.08], [-4.319, 4.581, -1.08], [-10.797, 3.054, -1.08], [0.0, 4.581, -1.08], [-4.319, 0.0, 1.08], [-6.478, 1.527, 1.08], [0.0, 0.0, 1.08], [-2.16, 1.527, 1.08], [-8.638, 0.0, 1.08], [-10.797, 1.527, 1.08], [-2.16, 3.054, 3.239], [-4.319, 4.581, 3.239], [-10.797, 3.054, 3.239], [0.0, 4.581, 3.239], [-6.478, 3.054, 3.239], [-8.638, 4.581, 3.239], [0.0, 0.0, 5.399], [-2.16, 1.527, 5.399], [-8.638, 0.0, 5.399], [-10.797, 1.527, 5.399], [-4.319, 0.0, 5.399], [-6.478, 1.527, 5.399], [-2.172, 3.125, 7.467], [-6.473, 3.072, 7.502], [-12.914, 4.559, 7.536], [-8.673, 4.506, 7.543], [-4.352, 4.587, 7.566], [-10.822, 2.935, 7.679], [-2.132, 1.454, 9.459], [-4.343, 0.03, 9.67], [-8.551, 5.959, 9.691], [-6.514, 1.598, 9.734], [-0.025, 5.856, 9.818], [-10.637, 1.507, 10.046], [-0.184, 3.281, 11.532], [-7.12, 3.374, 11.726], [-3.101, 2.228, 11.787], [-10.573, 4.693, 12.225], [-12.003, 0.819, 12.193], [-5.6, 0.964, 12.191], [-9.605, 2.194, 12.254], [-4.4, 4.765, 12.233], [-8.191, 5.833, 12.336], [-1.384, 5.911, 12.375], [-2.309, 4.068, 14.067], [-4.972, 2.819, 14.11], [-11.314, 2.813, 14.199], [-7.528, 1.605, 14.178], [-3.568, 0.409, 14.16], [-6.222, 5.305, 14.2], [-0.918, 1.673, 14.198], [-10.039, 0.422, 14.271], [-8.794, 4.033, 14.284], [-12.579, 5.252, 14.292], [-1.636, 5.891, 16.093], [-0.367, 3.441, 16.141], [-12.017, 1.001, 16.174], [-4.21, 4.675, 16.064], [-2.943, 2.247, 16.051], [-8.104, 5.903, 16.199], [-6.816, 3.442, 16.164], [-5.51, 1.014, 16.094], [-10.704, 4.659, 16.247], [-9.43, 2.22, 16.227], [-2.304, 4.056, 18.082], [-1.045, 1.612, 18.095], [-12.717, 5.273, 18.142], [-4.835, 2.845, 18.088], [-3.567, 0.404, 18.074], [-8.748, 4.07, 18.151], [-7.427, 1.625, 18.12], [-6.113, 5.276, 18.09], [-11.414, 2.83, 18.144], [-10.088, 0.393, 18.158], [-1.641, 5.88, 20.095], [-0.354, 3.446, 20.103], [-12.048, 0.999, 20.082], [-4.188, 4.681, 20.052], [-2.911, 2.22, 20.072], [-8.105, 5.9, 20.053], [-6.812, 3.445, 20.071], [-5.497, 1.012, 20.069], [-10.753, 4.65, 20.08], [-9.422, 2.243, 20.076]]}, "structure_relaxed_in_r2scan": {"lattice_angstrom": [[0.0, 6.108, 0.0], [-12.957, 0.0, 0.0], [1.279, -1.669, 38.112]], "species": ["Nb", "Nb", "Nb", "Nb", "Nb", "Nb", "Nb", "Nb", "Nb", "Nb", "Ir", "Ir", "Ir", "Ir", "Ir", "Ir", "Ir", "Ir", "Ir", "Ir", "As", "As", "As", "As", "In", "In", "In", "In", "In", "As", "In", "As", "In", "As", "As", "In", "As", "As", "In", "In", "In", "As", "In", "As", "In", "As", "In", "As", "In", "As", "In", "As", "In", "As", "In", "As", "In", "As", "In", "As", "In", "As", "In", "As", "In", "As", "In", "As", "In", "As", "In", "As", "In", "As", "In", "As", "In", "In", "As", "As", "As", "In", "As", "In", "In", "As", "In", "As", "In", "In", "In", "As", "Ir", "Ir", "Ir", "As", "Ir", "As", "Nb", "Nb", "Nb", "Nb", "Nb", "Nb", "Nb", "Nb", "Nb", "Nb", "Ir", "Ir", "Ir", "Ir", "Ir", "Ir", "Ir", "Ir", "Ir", "Ir", "Nb", "Nb", "Nb", "Nb", "Nb", "Nb", "Nb", "Nb", "Nb", "Nb", "Ir", "Ir", "Ir", "Ir", "Ir", "Ir", "Ir", "Ir", "Ir", "Ir"], "cartesian_positions_angstrom": [[-11.408, 2.074, -16.177], [-7.418, 0.804, -16.156], [-6.093, 4.556, -16.13], [-10.1, 5.776, -16.065], [-2.266, 3.262, -16.046], [-8.773, 3.263, -16.029], [-3.528, 5.694, -16.052], [-4.816, 2.085, -16.002], [-12.696, 4.475, -15.959], [-0.989, 0.839, -15.945], [-6.827, 2.684, -14.238], [-8.071, 5.134, -14.212], [-10.682, 3.873, -14.199], [-9.422, 1.461, -14.13], [-11.93, 0.27, -14.148], [-5.572, 0.242, -14.079], [-2.95, 1.435, -14.094], [-4.235, 3.896, -14.026], [-0.274, 2.666, -14.025], [-1.664, 5.095, -14.044], [-6.286, 4.458, -12.63], [-7.593, 1.048, -12.594], [-11.267, 2.13, -12.509], [-2.131, 3.08, -12.507], [-9.802, 5.311, -12.124], [-3.392, 5.719, -12.027], [-4.922, 2.011, -11.991], [-12.905, 5.248, -11.993], [-6.317, 3.136, -9.786], [-8.702, 4.459, -9.792], [-10.769, 2.778, -9.773], [-4.228, 4.833, -9.63], [-2.198, 3.178, -9.622], [-12.846, 4.433, -9.546], [-6.523, 1.577, -7.594], [-8.62, 6.019, -7.621], [-2.12, 1.542, -7.558], [-10.758, 1.44, -7.521], [-12.937, 0.01, -7.521], [-4.324, 0.134, -7.457], [-10.797, 3.054, -5.399], [0.0, 4.581, -5.399], [-6.478, 3.054, -5.399], [-8.638, 4.581, -5.399], [-2.16, 3.054, -5.399], [-4.319, 4.581, -5.399], [-8.638, 0.0, -3.239], [-10.797, 1.527, -3.239], [-4.319, 0.0, -3.239], [-6.478, 1.527, -3.239], [0.0, 0.0, -3.239], [-2.16, 1.527, -3.239], [-6.478, 3.054, -1.08], [-8.638, 4.581, -1.08], [-2.16, 3.054, -1.08], [-4.319, 4.581, -1.08], [-10.797, 3.054, -1.08], [0.0, 4.581, -1.08], [-4.319, 0.0, 1.08], [-6.478, 1.527, 1.08], [0.0, 0.0, 1.08], [-2.16, 1.527, 1.08], [-8.638, 0.0, 1.08], [-10.797, 1.527, 1.08], [-2.16, 3.054, 3.239], [-4.319, 4.581, 3.239], [-10.797, 3.054, 3.239], [0.0, 4.581, 3.239], [-6.478, 3.054, 3.239], [-8.638, 4.581, 3.239], [0.0, 0.0, 5.399], [-2.16, 1.527, 5.399], [-8.638, 0.0, 5.399], [-10.797, 1.527, 5.399], [-4.319, 0.0, 5.399], [-6.478, 1.527, 5.399], [-2.161, 3.119, 7.507], [-6.45, 3.063, 7.528], [-12.902, 4.562, 7.528], [-8.658, 4.503, 7.52], [-4.337, 4.594, 7.556], [-10.811, 2.925, 7.709], [-2.11, 1.452, 9.51], [-4.377, 0.105, 9.63], [-8.597, 5.922, 9.716], [-6.574, 1.596, 9.728], [0.025, 5.829, 9.847], [-10.648, 1.516, 10.059], [-0.178, 3.254, 11.517], [-7.006, 3.392, 11.76], [-3.103, 2.221, 11.862], [-10.598, 4.699, 12.237], [-11.977, 0.875, 12.244], [-5.619, 0.967, 12.21], [-9.558, 2.217, 12.282], [-4.398, 4.788, 12.19], [-8.187, 5.796, 12.356], [-1.375, 5.894, 12.371], [-2.271, 4.079, 14.132], [-4.958, 2.803, 14.171], [-11.349, 2.799, 14.194], [-7.55, 1.588, 14.152], [-3.606, 0.394, 14.187], [-6.208, 5.316, 14.224], [-0.946, 1.639, 14.242], [-10.046, 0.443, 14.272], [-8.803, 4.034, 14.283], [-12.55, 5.27, 14.322], [-1.645, 5.894, 16.106], [-0.363, 3.444, 16.145], [-12.009, 1.004, 16.195], [-4.219, 4.673, 16.068], [-2.958, 2.24, 16.059], [-8.1, 5.904, 16.208], [-6.829, 3.438, 16.132], [-5.533, 1.01, 16.112], [-10.7, 4.664, 16.242], [-9.422, 2.223, 16.224], [-2.32, 4.04, 18.104], [-1.046, 1.622, 18.114], [-12.717, 5.275, 18.132], [-4.851, 2.846, 18.115], [-3.579, 0.399, 18.07], [-8.73, 4.064, 18.146], [-7.427, 1.626, 18.125], [-6.136, 5.275, 18.118], [-11.395, 2.834, 18.142], [-10.066, 0.388, 18.161], [-1.642, 5.883, 20.099], [-0.345, 3.445, 20.114], [-12.033, 1.002, 20.097], [-4.205, 4.68, 20.087], [-2.924, 2.217, 20.099], [-8.117, 5.892, 20.086], [-6.821, 3.444, 20.103], [-5.51, 1.01, 20.09], [-10.742, 4.651, 20.094], [-9.424, 2.236, 20.091]]}}], "notes_on_the_results": {"notes": ["at electron barriers under 0.11 eV the Fermi level is inside r²SCAN's own conduction band, whose electrons may hold the barrier up", "the search could add or remove atoms at the chemical potentials given, as if from a reservoir, and the interface energy includes what that gained; had the two crystals been their only source, with pure elements left over, the same cells would give 1.47 J/m², or less if those elements reacted in turn"]}, "run_times": ["structure search with the learned potential PET-MAD, 3 runs (99 to 138 atoms): 343 to 749 s each on 16 vCPUs (Intel Xeon).", "r²SCAN relaxation in our DFT code, 3 runs (99 to 138 atoms): 302 to 420 s each on 16 vCPUs (Intel Xeon).", "r²SCAN single point in our DFT code (99 atoms): 592 s on 16 vCPUs (Intel Xeon).", "r²SCAN single point in our DFT code, 2 runs (100 to 138 atoms): 180 to 196 s each on 16 vCPUs (AMD EPYC, Intel Xeon)."]}